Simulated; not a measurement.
{"formula": "MgFe2PdO6", "space_group": "R3", "property": "barrier to an ion's migration", "of": {"ion": "Mg", "charge": 2, "mechanism": "vacancy", "path": "the easiest"}, "method": {"name": "r²SCAN+U (U = 2.5 eV on Fe) in a supercell, on paths from nudged elastic bands in the learned potential PET-OMat", "program": "The DFT code, with UPET 0.3.1 and ASE 3.30 for the paths", "known_error": ""}, "notes": ["The barrier is the least energy, above the lowest form of one isolated vacancy, at which the hops that were found join into an endless path. The energy to make the vacancy, its binding to other defects, and zero-point motion are left out.", "The supercell has 80 atoms and repeats every 10.2 Å, with the crystal's lattice held. The vacancy is made by removing Mg²⁺, against a uniform background charge, so no polaron goes with it.", "The potential's own figures and the size corrections come from structures that the learned potential PET-OMat relaxed and DFT didn't. The potential was trained on PBE, and has no notion of charge.", "Each energy has its own size correction, for the strain between the defect and its periodic copies, which the potential finds in a cell of 320 atoms. By a sum over point charges, the charge's interaction with its copies makes the barrier too high by about 2.0 eV divided by the static permittivity, which wasn't calculated.", "Fixed settings of the search for hops, unless a run says otherwise: BFGS relaxes the defect's forms to 0.015 eV/Å or for 150 steps, whichever comes first. Each hop is first relaxed halfway along, in up to 5 of the roomiest ways past the atoms in between. Only hops that may bear on a barrier, and a few more, get a band, by one of those ways. Another way gets one only if its middle lies below that band's top, so a lower way can be missed. A band starts with 5 to 9 images between its ends, and has springs of 1 eV/Å² and the improved tangent. FIRE moves it to 0.3 eV/Å or for 25 steps, and then, with its top image climbing and looser limits for the others, to 0.04 eV/Å or for 80 steps. A band that passes a resting place is split there. A top image that hasn't settled is then moved on its own, by BFGS. A hop is given up if its ends relax to other places, if over 0.12 eV/Å is left on its top image, or if an atom jumps over 2.2 Å between images. In a larger cell BFGS relaxes each form and saddle to 0.01 eV/Å or for 110 steps, with a saddle kept from moving along its unstable mode, or along its band if none is found. It counts as lost there if its fastest atom's distance to one of its 4 nearest neighbours changes by over 0.3 Å. Any band still running 120 minutes into the search is stopped, and so is any relaxation at 180 minutes.", "Fixed settings of the denser bands in PET-OMat: up to 12 hops that still have no saddle, and may decide the easiest path or the barrier that was asked for, get such bands from two starts, and keep the lower. Those have 7 to 35 images between their ends, whatever number the run has set, and springs of 5 eV/Å². FIRE moves them whole for up to 250 steps, and only then do their top images climb, by BFGS. They are given up 220 minutes into the search, and in this potential the search's other two limits on time are 180 minutes longer than usual.", "Fixed settings of DFT's correction of a hop: it takes up to 10 quasi-Newton steps, which start from the potential's force constants and move no atom over 0.2 Å. They end once the next is predicted to change the energy by under 0.02 eV, or 0.06 after the last that is allowed, and that change is added. A saddle whose first forces reach 0.15 eV/Å (rms) is also tested by a step off it, if any step is left.", "The remaining notes are on the crystal's structure and ground state.", "In our tests on oxides, the gap in r²SCAN with a U missed measured ones by 0.5 eV on average, and was about as often too wide as too narrow.", "r²SCAN+U can choose the wrong magnetic order, or give one to a crystal that really has none."], "caution": "Some of these results are doubtful; see the notes after them.", "structure": {"cell": {"a": 5.089, "c": 13.796}, "sites": [["Mg", "3a", 0, 0, 0], ["Fe", "3a", 0, 0, 0.2067], ["Fe", "3a", 0, 0, 0.493], ["Pd", "3a", 0, 0, 0.6968], ["O", "9b", 0.03, 0.3561, 0.7712], ["O", "9b", 0.0375, 0.6759, 0.2694]], "relaxed_in": "r²SCAN+U (U = 2.5 eV on Fe)", "starting_structure": "a calculated one, made by putting other elements into a structure from the Materials Project or the Crystallography Open Database and relaxing it with the learned potential PET-OMat"}, "values": {"barrier_by_its_own_sites_alone_eV": 4.03, "path_crosses_the_crystal": "in the ab plane", "hops_calculated_in_DFT": [{"between": "two Mg sites", "length_Å": 5.09, "direction": "along a", "saddle_above_the_lowest_form_eV": 4.03}], "neighbours_of_the_moving_ion": {"at_the_limiting_saddle": "3 O at 1.83 to 2.02 Å, 1 more O at 2.14 Å and 2 Fe at 2.53 Å", "nearest_other_atom_there": "Pd at 2.65 Å", "nearest_O_there_had_they_not_moved": "1.58 to 2.21 Å", "nearest_O_when_it_is_on_its_lattice_site": "6 at 2.02 to 2.13 Å"}, "size_correction_in_the_barrier_eV": -0.07, "by_the_learned_potential_alone": {"barrier_by_its_own_sites_alone_eV": 3.85, "energies_along_the_limiting_hop_without_size_correction_eV": [0.0, 0.97, 2.87, 3.91, 3.62, 3.33, 3.64, 3.92, 2.88, 0.96, 0.0], "limiting_hop_bows_by_Å": 1.4}}, "ground_state": {"method": "r²SCAN+U", "program": "dft", "energy_above_hull_meV_per_atom": 34, "magnetic_order": "antiferromagnetic"}, "notes_on_the_results": {"notes": ["Only hops between Mg's own sites were tried, and the limiting one is 5.09 Å long, while Pd has like sites 2.97 Å from them. A path by way of those is probably lower, so this needn't be Mg's real barrier. In three zinc-blende alloys, an ion's barrier by such long hops was 1.7 to 2.3 times that by short ones, at a composition where it had most of the sites.", "In the potential, and before any correction for the cell's size, the limiting hop has a resting place on the way, 0.59 eV below the saddle.", "The supercell's net moment is 0.0 μB with the vacancy at rest, and 0.0 at the saddle. Each was started from one pattern of spins, and other states of the spins or orbitals, which weren't searched, could shift the barrier.", "On the potential's vacancy and saddle, r²SCAN+U found forces of 0.15 eV/Å (rms). Relaxing them in r²SCAN+U moved atoms by up to 0.03 Å. That took 1 step for the vacancy and 1 step for the saddle.", "No barrier is given for all three directions, since the search in the learned potential found no path in all three directions among the hops of up to 7.7 Å that it screened. It dropped 2 of those, for lying over about 5 eV halfway or for sliding to another resting place. Longer hops weren't tried.", "The potential's own barrier is rough, as any over 3 eV is, since a potential learns few cells that are so squeezed. To the potential this lattice is squeezed, with a mean pressure of 5.6 GPa, which can shift its own values. PET-OMat learned the oxides and fluorides of Fe with a Hubbard U. PET-OMat takes no spins as input, and learned mostly from parallel ones.", "In the supercell the potential has 3.92 eV for the saddle that limits its own easiest path, and on the same structures, with no atom moved, a second potential, MACE-MPA-0, has 3.62 eV.", "The search follows a limited number of forms and hops, and can miss a lower path. Of 3 candidate hops, 1 was followed to a saddle."]}, "run_times": {"this_property": ["The learned potential PET-OMat, relaxations and nudged elastic bands for a vacancy's hops, then single points of the smaller cell in MACE-MPA-0 (79 atoms, at least 1 path, minima and saddles relaxed again with 319 atoms): 8.8 min on 16 vCPUs (AMD EPYC).", "The learned potential PET-OMat, finite-difference Hessian to precondition DFT's steps, 2 runs (79 atoms): 75 to 78 s each on 4 vCPUs (AMD EPYC).", "r²SCAN+U single point, 5 runs (79 atoms, 1 k-point, spin-polarised, charged cell): 32 to 60 s each on 4 vCPUs, summing to 4.1 min.", "Together these used 2.8 vCPU-hours."]}}